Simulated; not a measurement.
{"formula": "La2Mg2Sb3", "space_group": "C2/m", "property": "electric field gradients and quadrupole couplings", "method": {"name": "r²SCAN+rVV10", "program": "dft", "known_error": "In our tests on 74 crystals, none a known magnet or with a U, 83 quadrupole couplings lay typically 10% from the measured ones, but small ones can be far off, and in four salts with nearly degenerate d orbitals Fe's Mössbauer splittings were mostly 1.6 to 3 times too large."}, "notes": ["The gradients are for atoms at rest. Vzz is the tensor's principal value of largest size. A coupling is the size of eQVzz/h, for the isotope's tabulated quadrupole moment Q (Stone, IAEA, INDC(NDS)-0833, 2021). A site's number counts its element's sites in the structure's order.", "Spin–orbit coupling is left out, which can move the gradients at and beside Sb. In our tests it moved some heavy elements' by next to nothing, and Bi's in Bi₂Se₃ by over half.", "The gradients are those of the magnetic state, whose order, uneven filling of the orbitals or slight distortion can give a site a gradient or an asymmetry that the structure's symmetry forbids. Where it makes a site's atoms differ, the largest is given. An NQR line leaves out the hyperfine field of that order, which would split it."], "caution": "Some of these results are doubtful; see the notes after them.", "values": {"sites": {"La1": {"Vzz_1e21_V_per_m2": 3.19, "asymmetry": 0.36, "isotope": "139La", "quadrupole_coupling_size_MHz": 15.9, "highest_NQR_line_MHz": 3.36}, "La2": {"Vzz_1e21_V_per_m2": 2.79, "asymmetry": 0.48, "isotope": "139La", "quadrupole_coupling_size_MHz": 13.9, "highest_NQR_line_MHz": 2.91}, "Mg1": {"Vzz_1e21_V_per_m2": 0.46, "asymmetry": 0.21, "isotope": "25Mg", "quadrupole_coupling_size_MHz": 2.24, "highest_NQR_line_MHz": 0.665}, "Mg2": {"Vzz_1e21_V_per_m2": -0.19, "asymmetry": 0.34, "isotope": "25Mg", "quadrupole_coupling_size_MHz": 0.912, "highest_NQR_line_MHz": 0.268}, "Sb1": {"Vzz_1e21_V_per_m2": 7.2, "asymmetry": 0.57, "Vzz_axis": "at 54° to its shortest bond (to Mg)", "isotope": "121Sb", "quadrupole_coupling_size_MHz": 94.6, "highest_NQR_line_MHz": 26.9}, "Sb2": {"Vzz_1e21_V_per_m2": -4.14, "asymmetry": 0.91, "Vzz_axis": "at 71° to its shortest bond (to Mg)", "isotope": "121Sb", "quadrupole_coupling_size_MHz": 54.4, "highest_NQR_line_MHz": 14.6}, "Sb3": {"Vzz_1e21_V_per_m2": -4.83, "asymmetry": 0.85, "Vzz_axis": "along b", "isotope": "121Sb", "quadrupole_coupling_size_MHz": 63.5, "highest_NQR_line_MHz": 17.2}}}, "structure": {"cell": {"a": 16.609, "b": 4.523, "c": 13.262, "beta": 123.69}, "sites": [["La", "4i", 0.0954, 0, 0.4568], ["La", "4i", 0.2339, 0, 0.8388], ["Mg", "4i", 0.0942, 0, 0.1697], ["Mg", "4i", 0.4566, 0, 0.1829], ["Sb", "4i", 0.1147, 0, 0.9701], ["Sb", "4i", 0.334, 0, 0.6737], ["Sb", "4i", 0.4052, 0, 0.3513]], "relaxed_in": "r²SCAN+rVV10", "starting_structure": "a calculated one from the Alexandria database"}, "ground_state": {"method": "r²SCAN+rVV10", "program": "dft", "energy_above_hull_meV_per_atom": 50, "magnetic_order": "ferromagnetic", "kind_of_order_is_decided_in_this_method": false}, "notes_on_the_results": {"notes": ["By Löwdin's projections, Sb1's p orbital along the axis of Vzz holds 1.46 electrons, and the two across it 1.52 each on average; Sb2's p orbital along the axis of Vzz holds 1.42 electrons, and the two across it 1.46 each on average; Sb3's p orbital along the axis of Vzz holds 1.32 electrons, and the two across it 1.33 each on average. These counts move charge from anions to cations, so they compare only between sites with like neighbours, and to about 0.03 electron. In our tests an imbalance of under 0.2 electron followed the gradient poorly.", "At La1, La2, Mg1 and Mg2, a coarser mesh of k-points may change the gradient by up to a quarter, or by 0.04 × 10²¹ V/m² where it is small.", "Where the asymmetry is near 1, Vzz's sign and axis say little.", "The remaining notes are on the crystal's structure and ground state.", "The magnetic order is undecided, since the lowest states are too close to rank with confidence. DFT often gives a metal weak moments that the real one lacks, so this one's may not be real."]}, "run_times": {"this_property": ["r²SCAN+rVV10 single point with electric field gradients, 2 runs (14 atoms, spin-polarised): 98 s (216 k-points) and 2.2 min (450 k-points) on 16 vCPUs (AMD EPYC).", "r²SCAN+rVV10 single point (14 atoms, 216 k-points, spin-polarised): 2.4 min on 16 vCPUs (Intel Xeon).", "Together these used 1.7 vCPU-hours."]}}